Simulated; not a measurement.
{"subject": "Segregation of N as an interstitial to the metastable form of the coincidence interface of Al-terminated θ-CuAl2(001) with Ta-terminated WC-type TaN(0001)", "series": ["Guests as interstitials at the metastable form of the coincidence interface of Al-terminated θ-CuAl2(001) with Ta-terminated WC-type TaN(0001), in which the guest changes", "N as an interstitial at the interfaces of CuAl2 (θ phase), in which the other material or the faces that meet changes"], "method": "Plane-wave PAW r²SCAN, at a cutoff of 510 eV, with no spin–orbit coupling, zero-point energy or entropy. The periodic cell has 198 sites and one guest for every 1.08 nm² of the interface, 8.5 Å from its images. Its size is fixed, and its second interface, whose atoms are held, is 13.0 Å away across the CuAl2. The learned potential PET-MAD proposed forms at the interface from 66 starts. r²SCAN relaxed 8 of those forms, mostly the likeliest to be lowest. The perfect crystal, in a cell of 96 sites, was searched likewise. The potential also started the guest on the host's sites, with that atom pushed into a hole or onto the face, and in further holes. Forms that DFT found lower from those are included. Throughout, the perfect crystal included, the guest is an added atom. It may prefer another sort of site, which isn't compared here. A guest beside a vacancy wasn't tried, and a large one may lie lower there. Nor was it tried on the sites of the TaN or inside that, where it may lie lower. Relaxations ran to 0.015 eV/Å, looser than the program's default, on 4 k-points with a Gaussian smearing of 0.25 eV. Each energy is a single point on 22 k-points, at a smearing of 0.15 eV, with a search for lower electronic states, extrapolated to no smearing. In those the program solves a few k-points and interpolates to the rest, which isn't its default, and the search's trials take a coarser mesh. The other cells' meshes are about as dense. The other methods are such single points on r²SCAN's lowest structures, scaled to their own volume of CuAl2: PBEsol (480 eV, lengths × 1.0011) and RPBE (480 eV, lengths × 1.0199). Neighbours are an element's atoms up to 1.25 times as far as its nearest. A Bader charge is left out where the program warned that the basins are ill-defined. A segregation energy is a form's energy less that of the guest's lowest form in the perfect crystal, so a negative one means that the interface binds it. Whether the guest would dissolve or precipitate isn't tested.", "known_errors": "In our tests on 6 cases at interfaces, twice the area moved the lowest segregation energy by 0.04 eV on average (8% of the mean size, and at most 0.11 eV), and the change in the work of separation by 0.07 eV on average (8% of the mean size, and at most 0.18 eV). Harder searches on other potentials found a form over 0.05 eV lower, in the bulk or at the interface, in none of 20 random cases, and on the faces in 4 of 20. None of those tests had a compound wire or SiO2. An added guest in a conducting compound has many forms. ", "lab_check": "Too few measurements could be compared to pass or fail our segregation energies at interfaces. Against the only one, a loosely measured enthalpy at Al's interface with Al₂O₃, r²SCAN bound the guest too weakly, by 57% of the measured size.", "clean_interface": {"method": "r²SCAN", "surface_cells_of_wire_and_partner": [3, 15], "angle_between_their_shortest_lattice_vectors_deg": 15.0, "wire_strain_percent": 0, "partner_principal_strains_percent": [0.1, -3.7], "wire_thickness_A": 13.0, "partner_thickness_A": 11.0, "wire_atoms_in_a_full_layer": 18, "wire_atoms_added_at_the_interface": 3, "wires_outer_layers": [{"atoms": 15, "spacing_from_the_partners_first_layer_A": 2.29}], "pairs_across_the_interface": {"Al-N": {"shortest_A": 3.72}, "Al-Ta": {"shortest_A": 2.7, "within_3.49_A": {"pairs_per_nm2": 38.9, "mean_A": 2.84}}, "Cu-N": {"shortest_A": 3.61}, "Cu-Ta": {"shortest_A": 2.63, "within_3.62_A": {"pairs_per_nm2": 2.8, "mean_A": 2.74}}}, "work_of_separation_J_m2": 3.94, "parted_face": "The faces keep the interface's own arrangement or number of atoms, so they aren't both perfect.", "work_of_adhesion_against_a_perfect_face_J_m2": 3.65, "work_of_parting_one_layer_within_the_wire_J_m2": 2.19, "found_by": "learned potentials' searches over translations and the number of the wire's formula units, with the lowest forms relaxed in r²SCAN. The orientation and termination were chosen, and the interface was kept sharp."}, "doubts": ["Some of these results are doubtful; see the notes after them."], "in_the_perfect_crystal": [{"form": "interstitial", "r²SCAN": {"nearest_site_of_the_clean_cell_A": 1.8, "guest_to_neighbours_A": {"Al": [1.89, 1.89, 1.89, 1.89]}, "guest_Voronoi_volume_A3": 10.2, "largest_move_of_the_host_A": 0.15}}], "at_the_interface": [{"form": "near a site of Cu, whose atom it has pushed into a hole, 3.1 Å from the plane", "such_places_per_nm2": 0.93, "r²SCAN": {"site_without_the_guest": {"neighbours": "6 Al at a mean 2.46 Å and 2 Cu at a mean 2.59 Å", "Voronoi_volume_A3": 13.6}, "guest_to_the_pushed_atom_A": 4.47, "guest_off_that_site_A": 1.36, "guest_to_neighbours_A": {"Al": [1.87, 1.87, 1.88, 1.9]}, "guest_Voronoi_volume_A3": 10.7, "largest_move_of_the_host_but_for_the_pushed_atom_A": 1.26, "guest_Bader_charge_e": -2.56, "segregation_energy_eV": -0.57}}, {"form": "interstitial, 3.0 Å from the plane", "such_places_per_nm2": 0.93, "r²SCAN": {"nearest_site_of_the_clean_cell_A": 1.72, "guest_to_neighbours_A": {"Al": [1.88, 1.89, 1.89, 1.91]}, "guest_Voronoi_volume_A3": 10.8, "largest_move_of_the_host_A": 1.75, "guest_Bader_charge_e": -2.55, "segregation_energy_eV": -0.41}}, {"form": "interstitial, 1.8 Å from the plane", "such_places_per_nm2": 0.93, "r²SCAN": {"nearest_site_of_the_clean_cell_A": 1.7, "guest_to_neighbours_A": {"Al": [1.86, 1.89, 1.9, 1.95]}, "guest_Voronoi_volume_A3": 10.7, "largest_move_of_the_host_A": 0.38, "guest_Bader_charge_e": -2.52, "segregation_energy_eV": -0.03}}, {"form": "interstitial, 3.0 Å from the plane", "such_places_per_nm2": 0.93, "r²SCAN": {"nearest_site_of_the_clean_cell_A": 1.36, "guest_to_neighbours_A": {"Al": [1.84, 1.89, 1.91, 1.96]}, "guest_Voronoi_volume_A3": 10.7, "largest_move_of_the_host_A": 0.92, "guest_Bader_charge_e": -2.53, "segregation_energy_eV": -0.01}}, {"form": "interstitial, 1.8 Å from the plane", "such_places_per_nm2": 0.93, "r²SCAN": {"nearest_site_of_the_clean_cell_A": 1.6, "guest_to_neighbours_A": {"Al": [1.86, 1.89, 1.92, 1.95]}, "guest_Voronoi_volume_A3": 10.5, "largest_move_of_the_host_A": 1.42, "guest_Bader_charge_e": -2.55, "segregation_energy_eV": 0.17}}, {"form": "interstitial, 1.9 Å from the plane", "such_places_per_nm2": 0.93, "r²SCAN": {"nearest_site_of_the_clean_cell_A": 1.74, "guest_to_neighbours_A": {"Al": [1.87, 1.89, 1.9, 1.94]}, "guest_Voronoi_volume_A3": 10.6, "largest_move_of_the_host_A": 1.66, "segregation_energy_eV": 0.2}}], "lowest_form": {"segregation_energy_eV": {"r²SCAN": -0.57, "PBEsol": -0.55, "RPBE": -0.62}, "agreement": "The methods agree on the sign. In r²SCAN, PBEsol and RPBE the interface binds the guest. They span 0.07 eV, or 11% of the largest."}, "cohesion": {"method": "The cell is parted between its two materials by 13 Å of vacuum, with a dipole correction, and relaxed. The change in the work of separation is the guest's energy on the faces less that in its lowest form at the interface (Rice and Wang's measure), so a positive one strengthens it and a negative one embrittles it. This is ideal brittle parting, with no plasticity, and it matters only as far as the guest gathers there. r²SCAN relaxed 14 of the potential's forms on the faces. The two materials stay joined at the cell's second interface.", "lab_check": "This sort missed its lab check, of the sign of a guest's effect on adhesion. With the guest in the lowest form that counted on either face, r²SCAN (in some cases r²SCAN+rVV10) had the right sign in 12 of 13 cases where it lowers a measured adhesion, and in 6 of 11 where it raises one (3 of 11 before we found values on oxides' faces unsound, and stopped counting them). With the guest kept on the wire's face those were 9 of 13 and 9 of 11. Most of the measurements are loose, and a bare face can be far more reactive than a real one.", "doubts": ["Some of these results are doubtful; see the notes after them."], "with_the_guest_on_the_face_of_the_wire": {"form": "added, 0.7 Å beneath the outermost plane of the face of CuAl2, though open to the vacuum", "r²SCAN": {"guest_to_neighbours_A": {"Al": [1.83, 1.83, 1.85]}, "largest_move_of_the_host_A": 1.22, "guest_Bader_charge_e": -2.37, "change_in_work_function_eV": 0.21, "segregation_energy_eV": -0.14}, "change_in_work_of_separation_eV_per_guest": {"r²SCAN": 0.42, "PBEsol": 0.38, "RPBE": 0.46}, "at_this_coverage": {"r²SCAN": {"J_m2": 0.06, "percent_of_the_clean_work": 1.6}}, "agreement": "The methods agree on the sign. In r²SCAN, PBEsol and RPBE it raises the work of this parting, which isn't the easiest. They span 0.08 eV, or 17% of the largest."}, "with_the_guest_on_the_face_of_the_other_material": {"form": "added, 1.2 Å beyond the outermost plane of the face of TaN", "r²SCAN": {"guest_to_neighbours_A": {"Ta": [2.0, 2.02, 2.03], "N": [2.67]}, "largest_move_of_the_host_A": 0.06, "guest_Bader_charge_e": -1.47, "change_in_work_function_eV": -0.02, "segregation_energy_eV": -1.34}, "change_in_work_of_separation_eV_per_guest": {"r²SCAN": -0.77, "PBEsol": -0.85, "RPBE": -0.88}, "at_this_coverage": {"r²SCAN": {"J_m2": -0.11, "percent_of_the_clean_work": -2.9}}, "agreement": "The methods agree on the sign. In r²SCAN, PBEsol and RPBE it lowers the work of separation of the interface. They span 0.11 eV, or 12% of the largest."}, "notes_on_the_results": {"doubts": ["A form that counts on the faces moves three or more of the host's atoms by over 0.6 Å in this narrow cell, so its energy may depend on the coverage. ", "In r²SCAN, on the faces, the cell without the guest is magnetic, which may be an artefact.", "The clean CuAl2 parts more easily within itself, so this isn't where the joint would break, and its own atoms may also gain by staying on the other face.", "So its faces are metastable, and the value of a guest that disturbs them is unsure by up to about 0.5 eV."]}}, "structure": {"about": "The lowest form at the interface, relaxed in r²SCAN, in Å, from the guest outwards. The interface is normal to z.", "cell": [[6.001, 6.001, 0.0], [-12.001, 6.001, 0.0], [-0.606, -0.121, 23.986]], "atoms": "N 0.00 0.00 0.00; Al 1.57 -0.63 -0.80; Al -0.73 1.56 -0.73; Al -0.16 0.13 1.87; Al -1.09 -1.39 -0.70; Al 2.62 -0.71 1.95; Cu -2.65 0.37 -2.01; Cu 0.50 -2.61 -2.04; Al 2.00 2.05 1.80; Al 0.65 -2.70 1.94; Al -0.54 -0.65 -3.32; Cu -3.26 -1.06 0.08; Al -2.10 -1.88 1.99; Cu -2.78 0.82 2.02; Cu 3.49 0.54 0.15; Cu 0.62 3.48 0.22; Al -1.06 2.83 1.89; Al 1.37 1.21 -3.36; Al 2.60 2.61 -1.03; Cu 0.41 3.21 -2.23; Cu 3.45 0.44 -2.17; Al 2.61 -3.38 -1.04; Al -1.58 2.24 -3.46; Ta 1.46 0.53 4.16; Al 2.47 -1.65 -3.32; Cu -4.31 1.18 0.12; Ta -0.52 -1.48 4.20; Al -3.24 2.82 -1.32; Ta -1.32 1.31 4.19; Al -1.49 4.60 -0.62; Al 4.59 -1.51 -0.89; Al -1.56 -3.59 -3.36; Al -3.51 -1.76 -3.40; Al -5.01 -0.56 -1.40; Cu -2.52 0.29 -4.58; Cu 0.47 -2.68 -4.50; Al 3.44 -3.51 1.88; Al -4.84 -0.80 1.92; Ta 2.27 -2.29 4.19; Al 4.72 1.40 1.95; Ta 0.67 3.33 4.16; Ta -3.32 -0.69 4.24; Al -3.71 3.60 1.88; Cu 0.39 3.19 -4.65; N -0.14 0.13 5.65; Cu 3.47 0.33 -4.53; Al 5.49 1.55 -0.80; Al 1.39 -4.67 -3.24; Al -4.58 1.29 -3.44; Al 1.32 -0.56 -5.72; Al 5.43 -1.49 1.90; Ta 3.47 2.52 4.18; Ta 4.27 -0.29 4.20; Ta 0.28 -4.29 4.20; Al -1.55 -1.78 -5.63; Cu 3.22 -5.33 0.20; Ta -2.14 4.11 4.19; Ta -4.14 2.10 4.22; N 2.66 -0.67 5.65; N 0.66 -2.68 5.66; N 1.85 2.14 5.64; N -2.14 -1.87 5.66; Cu -5.35 3.40 0.08; Al -5.82 1.77 1.95; N -0.94 2.93 5.64; N -2.94 0.93 5.66; Al 5.52 -0.55 -3.31; Al -3.47 4.27 -3.58; Al -0.65 1.35 -6.40; Al 4.42 -3.58 -3.34; Al 2.52 2.30 -5.68; Cu -5.50 3.43 -2.28; Al -6.68 1.51 -0.88; Al 2.49 -3.68 -5.53; Ta 1.46 0.53 7.08; Al -3.53 2.22 -5.93; Ta 5.06 -3.09 4.19; Ta -0.54 -1.47 7.09; Ta 3.06 -5.10 4.21; Al -4.63 -0.66 -5.62; Al 4.44 -1.73 -5.55; Ta -1.34 1.33 7.09; Ta -6.14 0.12 4.20; Cu 0.40 -2.88 -6.86; N 4.66 1.33 5.66; Al 7.39 -0.48 -1.01; Al -1.53 4.25 -5.96; N 3.45 -3.48 5.67; Al -6.59 -0.74 -3.48; Cu -2.74 -0.08 -6.97; N -4.95 -1.07 5.66; Al 7.46 0.47 1.89; N -3.75 3.72 5.66; Ta 2.26 -2.27 7.10; Cu 3.69 0.35 -6.88; Cu 0.78 3.47 -6.99; Ta 0.65 3.33 7.08; Ta -3.35 -0.67 7.10; Al -7.63 -0.41 1.96; Cu -5.50 3.35 -4.65; N 5.45 -1.48 5.66; Al 5.76 1.06 -5.60; N -5.75 1.73 5.67; Ta 4.26 -0.27 7.09; Ta 3.46 2.53 7.09; Ta 7.07 -1.10 4.18; Ta 0.26 -4.27 7.10; Al 2.88 -2.16 -7.59; Ta -2.15 4.13 7.10; Ta -4.15 2.13 7.11; N -0.15 0.14 8.53; Al -6.47 1.21 -5.57; Al 0.69 0.02 -8.70; Cu -8.54 0.36 -2.20; Al -1.37 -1.84 -8.60; N 2.65 -0.67 8.54; N 0.65 -2.66 8.55; N 1.85 2.14 8.53; N -2.15 -1.86 8.54; N -0.95 2.94 8.54; N -2.96 0.94 8.55; Cu -1.78 0.65 -8.96; Al 2.56 2.08 -8.61; Ta 5.05 -3.07 7.11; Ta 3.05 -5.08 7.11; Al -2.25 2.97 -8.50; Cu 0.08 2.50 -8.97; N 7.46 0.52 5.66; Ta -6.15 0.13 7.11; Cu 0.96 -2.46 -9.07; Cu 3.66 -5.46 -6.95; Cu -5.81 3.03 -6.98; Cu 3.18 -0.24 -9.06; N -7.75 -0.28 5.67; Al -4.42 1.24 -8.51; Al -4.01 -1.30 -8.74; Cu -8.57 0.28 -4.60; N 4.65 1.34 8.54; N 3.45 -3.46 8.56; N -4.96 -1.06 8.55; Al 2.10 -4.57 -8.69; Al 7.66 -0.95 -6.46; Ta 7.05 -1.07 7.10; N -3.75 3.74 8.56; Ta 1.45 0.54 9.98; Ta -0.55 -1.46 9.98; Ta -1.35 1.34 9.98; N 5.45 -1.47 8.55; Al 5.29 -1.38 -8.67; Al 5.27 1.46 -8.72; N -5.75 1.74 8.57; Ta 2.25 -2.26 10.02; Ta 0.65 3.34 9.99; Ta -3.35 -0.66 9.99; Cu -4.58 3.61 -8.89; Cu -2.89 5.30 -8.88; Al -6.53 -0.88 -8.51; Al 4.84 -4.14 -8.71; Ta 4.25 -0.26 9.99; Ta 3.45 2.54 9.99; Ta 0.25 -4.26 10.00; Ta -2.15 4.14 10.02; Ta -4.15 2.14 10.02; Ta 0.02 -1.31 -11.13; Ta -0.73 1.44 -11.15; Ta 2.02 0.69 -11.13; N 7.45 0.53 8.55; N -0.16 0.15 11.38; Ta -2.73 -0.57 -11.11; N -7.75 -0.27 8.57; Ta 2.87 -2.16 -10.99; Ta 5.05 -3.06 10.02; Ta 3.05 -5.06 10.01; Ta 1.28 3.45 -11.11; N 1.85 2.15 11.41; N -2.17 -1.86 11.41; Ta -6.15 0.14 10.03; N 2.63 -0.66 11.45; N 0.65 -2.64 11.45; Ta -3.53 2.23 -11.03; N -0.95 2.95 11.43; N -2.96 0.94 11.43; Ta 0.84 -4.14 -11.12; Ta -1.52 4.25 -11.03; Ta 4.05 2.67 -11.05; Ta 4.86 -0.13 -11.12; Ta 7.05 -1.06 10.01; Ta -5.53 0.24 -10.98; N 4.62 1.36 11.42; N 3.44 -3.45 11.46; N -4.96 -1.05 11.44; N -3.77 3.76 11.48; Ta 3.66 -4.96 -11.08; N 5.44 -1.45 11.43; Ta 5.68 -2.94 -11.08; N -5.75 1.74 11.47; Ta 7.63 -0.91 -11.07; N 7.44 0.55 11.43; N -7.75 -0.26 11.47"}, "notes_on_the_results": {"doubts": ["The clean interface is only metastable. ", "In a form that counts at the interface, the pushed Cu atom lies 4.5 Å from the guest. So they're nearly two separate defects, which may gain more by parting further than was allowed.", "A form that counts at the interface moves three or more of the host's atoms by over 0.6 Å in this narrow cell, so its energy may depend on the coverage. "]}, "run_times": ["relaxations with the learned potential PET-MAD, which propose the guest's sites, 4 runs (96 to 198 atoms): 116 to 759 s each on 16 vCPUs (AMD EPYC, Intel Xeon).", "r²SCAN relaxation, 3 runs (96 to 97 atoms): 94 to 224 s each on 8 vCPUs (AMD EPYC).", "r²SCAN single point, with a search for lower electronic states, in the DFT code, 2 runs (96 to 97 atoms): 359 to 443 s each on 8 vCPUs (AMD EPYC).", "PBEsol stresses of the perfect crystal, for its lattice, in the DFT code (6 atoms): 51 s on 16 vCPUs (AMD EPYC).", "PBEsol single point, with a search for lower electronic states, in the DFT code, 2 runs (96 to 97 atoms): 176 to 186 s each on 8 vCPUs (AMD EPYC, Intel Xeon).", "RPBE stresses of the perfect crystal, for its lattice, in the DFT code (6 atoms): 49 s on 16 vCPUs (AMD EPYC).", "RPBE single point, with a search for lower electronic states, in the DFT code, 2 runs (96 to 97 atoms): 215 to 235 s each on 8 vCPUs (AMD EPYC).", "r²SCAN relaxation, 14 runs (198 to 199 atoms): 343 to 1,528 s each on 16 vCPUs (AMD EPYC, AMD EPYC 9755, AMD EPYC 9R45, Intel Xeon).", "r²SCAN single point, with a search for lower electronic states, in the DFT code, 6 runs (198 to 199 atoms): 1,217 to 2,234 s each on 16 vCPUs (AMD EPYC, Intel Xeon).", "r²SCAN relaxation, 30 runs (198 to 199 atoms): 18 to 52 s each on one H100.", "r²SCAN single point, with a search for lower electronic states, in the DFT code, 3 runs (199 atoms): 61 to 435 s each on one H100.", "PBEsol single point, with a search for lower electronic states, in the DFT code, 3 runs (199 atoms): 32 to 86 s each on one H100.", "PBEsol single point, with a search for lower electronic states, in the DFT code, 2 runs (198 atoms): 38 to 74 s each on one H200.", "RPBE single point, with a search for lower electronic states, in the DFT code, 3 runs (199 atoms): 32 to 207 s each on one H100.", "RPBE single point, with a search for lower electronic states, in the DFT code, 2 runs (198 atoms): 30 to 178 s each on one H200.", "r²SCAN relaxation (198 atoms): 26 s on one H200.", "r²SCAN single point, with a search for lower electronic states, in the DFT code (198 atoms): 482 s on one H200."]}